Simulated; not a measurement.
{"formula": "Sr2Pt3ZnSn4", "space_group": "P-4m2", "property": "optical response and colour of a metal", "method": {"name": "r²SCAN", "program": "dft", "known_error": "In our tests on 21 metals, its reflectance near 633 nm missed the measured one by 4 percentage points in the median, but by 19 to 28 in copper, TiN and AuAl₂, and in an earlier test by 38 in VN."}, "notes": ["The spectrum is that of independent particles, without local fields or spin–orbit coupling. The free electrons' damping isn't calculated, but taken as 0.1 eV. The transitions between bands are smeared by 0.1 eV, and their lifetimes, which would smooth peaks and dips, are left out.", "A reflectance is a flat surface's at normal incidence, and the colour is that of its mirror reflection in daylight. They and ε are means over polarisations. The film is free-standing and has that mean ε, and the sunlight is AM1.5G. The sphere is far smaller than the wavelength, and a value for a range is a mean over photon energy.", "The lowest plasmon is taken as the first energy at which ε₁ rises through zero with an ε₂ under 2, or under 5 if that zero is sharp. The strongest peak of energy loss can lie far higher. Over 8 eV ε₁ often grazes zero, so the plasmon can be many eV wide, and another zero could have counted. Its energy hasn't been tested against measurement."], "structure": {"cell": {"a": 4.609, "c": 10.954}, "sites": [["Sr", "2g", 0, 0.5, 0.2453], ["Pt", "1a", 0, 0, 0], ["Pt", "2g", 0, 0.5, 0.6264], ["Zn", "1b", 0.5, 0.5, 0], ["Sn", "1c", 0.5, 0.5, 0.5], ["Sn", "1d", 0, 0, 0.5], ["Sn", "2g", 0, 0.5, 0.8689]], "relaxed_in": "r²SCAN", "starting_structure": "a calculated one from the Alexandria database"}, "values": {"unscreened_plasma_energy_of_free_electrons_eV": 4.89, "least_unscreened_plasma_energy_over_polarisations_eV": 3.92, "polarisation_of_plasmon_and_onset": "across c", "lowest_plasmon_eV": 12.32, "interband_onset_eV": null, "reflectance_percent": {"450 nm": 48, "550 nm": 59, "633 nm": 59, "650 nm": 59}, "permittivity_at_633_nm": {"ε1": -5.5, "ε2": 16}, "interband_ε2": {"0.5 eV": 53, "0.75 eV": 30, "1 eV": 23, "1.25 eV": 20, "1.5 eV": 18, "2 eV": 15, "3 eV": 5.7, "5 eV": 7.1}, "plasmonic_quality_−ε1/ε2_at_633_nm": 0.36, "colour_CIELAB": {"L*": 81, "a*": -4, "b*": 9, "C*": 10}, "sunlight_absorbed_by_an_opaque_piece_percent": 38, "daylight_through_a_10_nm_film_percent": 31, "width_of_hyperbolic_range_eV": 0.0, "absorption_of_a_small_sphere_in_water_um2_per_um3": {"400 to 700 nm": 27, "700 to 1350 nm": 6.5}, "mean_interband_ε2_from_800_to_2500_nm": 26}, "ground_state": {"method": "r²SCAN", "program": "dft", "energy_above_hull_meV_per_atom": 23, "magnetic_order": "none"}, "notes_on_the_results": {"notes": ["The free electrons' plasma energy is 4.89 eV (5.3 across c and 3.9 along c). The plasmon is given for light polarised across c, where the crystal conducts best. That polarisation's ε₁ first rises through zero at 3.75 eV, but with an ε₂ of 6.5 that is too damped to count as a plasmon. The lowest zero that is sharp, or has little loss, is the plasmon at 12.32 eV. By axis, the lowest plasmons are: none under 8 eV (a zero at 3.75 eV is too damped) across c and 2.81 eV along c.", "Up to 8 eV, the mean ε₂ of the transitions between bands has a local peak of 7.7 at 3.9 eV. For light polarised across c, the ε₂ of the transitions between bands is already over 1 at 0.3 eV, the lowest energy that is looked at, so no onset is given. A clear window, in which it stays under 1 just above the plasmon, is looked for only where the plasmon lies under 5 eV.", "At 633 nm, by axis, ε is −3.5 + 17i across c and −9.7 + 13i along c. Depending on the polarisation, it reflects 55% across c and 65% along c, a contrast of 10 points.", "The absorption of a small sphere of it in water has no strong, clear peak between 0.5 and 5 eV, but rises to 62 μm² per μm³ by 5 eV. The sphere's plasmon needs ε₁ near −3.5 and a small ε₂.", "From 2.82 eV to 3.74 eV, ε₁ is negative for one polarisation and positive for another, and that is the widest of several such stretches. But to count as hyperbolic it has to be larger in size than ε₂ in both, and no such range is 0.05 eV wide. Within that stretch it comes nearest at 2.94 eV, where ε is −3.2 + 6.8i across c and 2.0 + 4.0i along c."]}, "run_times": {"this_property": ["r²SCAN single point with independent-particle optics (10 atoms, 256 k-points, 128-point k-mesh for the optics, 165 bands, k·p interpolation between the k-points): 2.7 min on 4 vCPUs (AMD EPYC)."]}}